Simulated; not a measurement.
{"formula": "YBiO3", "space_group": "C2/m", "property": "band gap under pressure", "method": {"name": "r²SCAN, from cells of slightly less and more volume with the shape and atoms relaxed, at 0 K", "program": "dft", "known_error": "In our tests of r²SCAN on nine mostly stiff crystals without moments, the gap's dE/d ln V was on average 1.0 eV from the measured one and its dE/dP 7 meV per GPa, though a soft crystal's error per GPa can be many times that."}, "notes": ["The slopes leave out spin–orbit coupling, which can change them.", "The remaining notes are on the crystal's structure and ground state.", "With spin–orbit coupling a gap in r²SCAN is usually too narrow, so it needn't be nearer the real one than the gap without."], "caution": "Some of these results are doubtful; see the notes after them.", "values": {"gap_slope_with_pressure_meV_per_GPa": -42.0, "gap_slope_with_log_volume_eV": 3.23, "least_direct_gap_slope_with_log_volume_eV": null, "hydrostatic_bulk_modulus_GPa": 76.9}, "structure": {"cell": {"a": 12.012, "b": 4.039, "c": 6.728, "beta": 97.13}, "sites": [["Y", "4i", 0.1298, 0, 0.4111], ["Bi", "4i", 0.3681, 0, 0.1423], ["O", "4i", 0.052, 0, 0.7092], ["O", "4i", 0.1894, 0, 0.1058], ["O", "4i", 0.3304, 0, 0.466]], "relaxed_in": "r²SCAN", "starting_structure": "a calculated one from the Alexandria database"}, "ground_state": {"method": "r²SCAN", "program": "dft", "energy_above_hull_meV_per_atom": 74, "band_gap_eV": 2.68, "band_gap_with_spin_orbit_eV": 2.48, "magnetic_order": "none"}, "notes_on_the_results": {"notes": ["With 2% less and more volume (steps of 0.02 in ln V), and the shape and atoms relaxed, the pressure changes by +1.65 and −1.42 GPa, which is a bulk modulus of 76.9 GPa. Each 1% of volume changes a by 0.10%, b by 0.34% and c by 0.61%, and the angles too.", "The r²SCAN gap changes by −62 meV when squeezed and by +67 meV when stretched, so dE/d ln V is 3.23 eV and dE/dP is −42.0 meV per GPa.", "The least direct gap changes by −20 meV when squeezed and by +36 meV when stretched. Those make no single slope. The squeezed side alone gives a dE/d ln V of 0.99 eV and the stretched side 1.81, and neither counts as a result.", "A small strain leads to a lower energy, so the structure may be unstable, and these results are for it with its symmetry kept.", "The remaining notes are on the crystal's structure and ground state.", "Another structure of this formula, one built by analogy in space group C2/c, lies 23 meV per atom below the crystal.", "Without spin–orbit coupling, a wide gap in r²SCAN of an oxide of Bi is typically within about 10% of the measured edge of absorption."]}, "run_times": {"this_property": ["r²SCAN relaxation in a fixed cell, 7 runs (10 atoms, 270 k-points): from 9 s (1 step) to 25 s (6 steps) on 16 vCPUs (AMD EPYC), summing to 1.9 min.", "r²SCAN single point with band energies, 3 runs (10 atoms, 60 k-points, bands at 68 k-points): 14 to 16 s each on 4 vCPUs (Intel Xeon), summing to 45 s.", "Together these used 34 vCPU-minutes."]}}